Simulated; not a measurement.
{"formula": "Pd4SnTe", "space_group": "Cmcm", "property": "Mössbauer parameters", "of": {"nucleus": "119Sn"}, "method": {"name": "r²SCAN", "program": "dft", "known_error": "In our tests its isomer shifts missed 27 measured ones by 0.12 mm/s on average, and its splittings were typically a quarter off, and too large for tin(II)."}, "notes": ["The parameters are for atoms at rest. Velocities are for the γ ray of 23.87 keV. The splitting has the sign of eQVzz, for the excited level's tabulated quadrupole moment Q of −132 mb (Stone, IAEA, INDC(NDS)-0833, 2021).", "The isomer shift is against CaSnO₃ or SnO₂, from the density at the nucleus by a straight line that is fitted to the measured shifts of 27 sites. How well it ranks similar crystals hasn't been tested.", "Spin–orbit coupling is left out, which can move the gradients at and beside Sn and Te. In our tests it moved some heavy elements' by next to nothing, and Bi's in Bi₂Se₃ by over half."], "structure": {"cell": {"a": 4.048, "b": 14.595, "c": 7.262}, "sites": [["Pd", "4a", 0, 0, 0], ["Pd", "4c", 0, 0.1535, 0.25], ["Pd", "8f", 0, 0.3601, 0.0508], ["Sn", "4c", 0, 0.5229, 0.25], ["Te", "4c", 0, 0.7826, 0.25]], "relaxed_in": "r²SCAN", "starting_structure": "a calculated one from the Alexandria database"}, "values": {"sites": {"Sn": {"isomer_shift_mm_per_s": 1.64, "quadrupole_splitting_mm_per_s": -0.47, "Vzz_1e21_V_per_m2": 5.68, "asymmetry": 0.1, "Vzz_axis": "along b"}}}, "ground_state": {"method": "r²SCAN", "program": "dft", "energy_above_hull_meV_per_atom": 100, "magnetic_order": "none"}, "notes_on_the_results": {"notes": ["By Löwdin's projections, Sn's valence shell holds 1.38 s and 2.62 p electrons, of which the p orbital along the axis of Vzz holds 0.84 electrons, and the two across it 0.89 each on average. These counts move charge from anions to cations, so they compare only between sites with like neighbours, and to about 0.03 electron. In our tests an imbalance of under 0.2 electron followed the gradient poorly. In a few test crystals an s electron was worth about +3.6 mm/s of shift, and a p electron −0.4."]}, "run_times": {"this_property": ["r²SCAN single point with electric field gradients, 2 runs (12 atoms): 9 s (480 k-points) and 29 s (1,125 k-points) on 16 vCPUs.", "r²SCAN single point (12 atoms, 480 k-points): 20 s on 16 vCPUs (Intel Xeon).", "Together these used 15 vCPU-minutes."]}}